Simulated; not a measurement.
{"formula": "SrSnGe", "space_group": "P6_3/mmc", "property": "Mössbauer parameters", "of": {"nucleus": "119Sn"}, "method": {"name": "r²SCAN", "program": "dft", "known_error": "In our tests its isomer shifts missed 27 measured ones by 0.12 mm/s on average, and its splittings were typically a quarter off, and too large for tin(II)."}, "notes": ["The parameters are for atoms at rest. Velocities are for the γ ray of 23.87 keV. The splitting has the sign of eQVzz, for the excited level's tabulated quadrupole moment Q of −132 mb (Stone, IAEA, INDC(NDS)-0833, 2021).", "The isomer shift is against CaSnO₃ or SnO₂, from the density at the nucleus by a straight line that is fitted to the measured shifts of 27 sites. How well it ranks similar crystals hasn't been tested.", "Spin–orbit coupling is left out, which can move the gradients at and beside Sn. In our tests it moved some heavy elements' by next to nothing, and Bi's in Bi₂Se₃ by over half."], "caution": "The crystal's structure or ground state is in some doubt; see the notes after the results.", "values": {"sites": {"Sn": {"isomer_shift_mm_per_s": 2.05, "quadrupole_splitting_mm_per_s": 0.84, "Vzz_1e21_V_per_m2": -10.2, "asymmetry": 0, "Vzz_axis": "along c"}}}, "structure": {"cell": {"a": 4.331, "c": 21.753}, "sites": [["Sr", "2a", 0, 0, 0], ["Sr", "2b", 0, 0, 0.25], ["Sn", "4f", "1/3", "2/3", 0.1432], ["Ge", "4f", "1/3", "2/3", 0.5914]], "relaxed_in": "r²SCAN", "starting_structure": "a calculated one from the Alexandria database"}, "ground_state": {"method": "r²SCAN", "program": "dft", "energy_above_hull_meV_per_atom": 49, "magnetic_order": "none"}, "notes_on_the_results": {"notes": ["By Löwdin's projections, Sn's valence shell holds 1.34 s and 2.68 p electrons, of which the p orbital along the axis of Vzz holds 1.02 electrons, and the two across it 0.83 each on average. These counts move charge from anions to cations, so they compare only between sites with like neighbours, and to about 0.03 electron. In our tests an imbalance of under 0.2 electron followed the gradient poorly. In a few test crystals an s electron was worth about +3.6 mm/s of shift, and a p electron −0.4.", "The remaining notes are on the crystal's structure and ground state.", "Another structure of this formula, one built by analogy with a form of BaSnGe, in space group P3m1, lies 45 meV per atom below the crystal."]}, "run_times": {"this_property": ["r²SCAN single point with electric field gradients (12 atoms, 675 k-points): 9 s on 16 vCPUs (AMD EPYC).", "r²SCAN single point with electric field gradients (12 atoms, 432 k-points): 31 s on 4 vCPUs (Intel Xeon).", "r²SCAN single point (12 atoms, 432 k-points): 47 s on 4 vCPUs (Intel Xeon).", "Together these used 7.6 vCPU-minutes."]}}